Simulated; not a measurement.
{"formula": "Cs2OSeCl4", "space_group": "Cmcm", "property": "spin–orbit splittings at the band edges", "method": {"name": "r²SCAN with spin–orbit coupling", "program": "dft", "known_error": "In our tests on 11 semiconductors with no atom heavier than tellurium, r²SCAN's split-off energies were typically 5% under the measured ones (in Carrier and Wei, arXiv:cond-mat/0403409), while its gaps are usually too narrow, and its spin splittings have had only one test against measurement (Sakano et al., arXiv:1205.3005)."}, "notes": ["The bands, and so the gap, were made self-consistent with spin–orbit coupling, with no atom moved.", "The crystal has an inversion, which with time reversal keeps every level twofold, so no band's spins are split.", "Coordinates of k are in the reciprocal axes of the conventional cell.", "The remaining notes are on the crystal's structure and ground state.", "The gap of a halide in r²SCAN+rVV10 is typically 25 to 35% too narrow, by our tests."], "values": {"r²SCAN_gap_without_the_coupling_eV": 3.33, "r²SCAN_gap_with_the_coupling_eV": 3.29, "valence_top_at": "near k = (0.5, 0, 0)", "conduction_bottom_at": "near k = (0, 0, 0.21)", "valence_spin_splitting_meV": 0, "valence_spin_splitting_coefficient_α_eV_Å": 0, "conduction_spin_splitting_meV": 0, "conduction_spin_splitting_coefficient_α_eV_Å": 0}, "structure": {"cell": {"a": 7.42, "b": 15.347, "c": 8.655}, "sites": [["Cs", "4c", 0, 0.0406, 0.25], ["Cs", "4c", 0, 0.726, 0.25], ["O", "4c", 0, 0.2515, 0.25], ["Se", "4c", 0, 0.3562, 0.25], ["Cl", "16h", 0.239, 0.3787, 0.0488]], "relaxed_in": "r²SCAN+rVV10", "starting_structure": "a calculated one, made by putting other elements into a structure from the Materials Project or the Crystallography Open Database and relaxing it with the learned potential PET-OMat"}, "ground_state": {"method": "r²SCAN+rVV10", "program": "dft", "energy_above_hull_meV_per_atom": 22, "magnetic_order": "none"}, "notes_on_the_results": {"notes": ["Without the coupling, neither edge is a threefold level that lies clear of the other bands, so no split-off energy is given."]}, "run_times": {"this_property": ["r²SCAN single point, 2 runs (16 atoms): 24 s (3×3×3 k-mesh) and 37 s (90 k-points) on 4 vCPUs (Intel Xeon).", "r²SCAN single point with band energies, 2 runs (16 atoms, 3×3×3 k-mesh): 12 s (bands at 39 k-points) and 13 s (bands at 49 k-points) on 16 vCPUs (Intel Xeon).", "r²SCAN single point with band energies (16 atoms, 3×3×3 k-mesh, bands at 15 k-points): 38 s on 4 vCPUs (Intel Xeon).", "r²SCAN+SOC single point with band energies (16 atoms, 3×3×3 k-mesh, with a search for the band edges over many further k-points): 28 s on 16 vCPUs (Intel Xeon).", "Together these used 21 vCPU-minutes."]}}